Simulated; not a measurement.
{"formula": "Pr2(HPO3)3·H2O", "space_group": "P2_1/c", "property": "orbital make-up of the electronic states", "method": {"name": "r²SCAN, with Löwdin's projections of the states", "program": "our DFT code", "known_error": "In our tests on 61 crystals, our DFT code and VASP agreed within 0.05 eV on a centre and 1 point on a share nine times in ten, but another choice of orbitals often changes a share by 10 to 60% of itself, and typically moves a centre by 0.1 eV, or by 0.3 for an early metal's d and 0.7 for a metal's p."}, "notes": ["Our DFT code projects the states on free atoms' orbitals, made orthogonal by Löwdin's method, and our own script averages over energy, so counts and shares are approximate.", "A shell's centre is the mean energy of the middle 80% of its filled states, over all its element's atoms, and its marks are the means around their 10% and 90% points. Its count includes its share of the bonds, so a formally empty shell has one too.", "What a shell has below the lowest energy that is counted, as in the 2s bands of N, O and F, is left out, so its count can be short.", "Energies are from the valence-band top, and states are counted down to −12 eV. A shell may have gaps between its marks, so its centre is a mean and needn't be a level. Weight in a distant band can pull a mark far out, and the centre too.", "The shares of the highest filled and the lowest empty state are means over any states that are degenerate with them. Those within 0.3 eV can differ, since a flatter band nearby can outweigh that state.", "The rest of the states lies in shells that aren't named, such as most elements' outer s, or in no orbital, as between the atoms. Most metals' empty p shells aren't projected on, so their neighbours' counts and shares take in part of that weight.", "The d shell of Pr is wide enough to take in part of the neighbours' states, so its weight in the filled states can be too high.", "The remaining notes are on the crystal's structure and ground state.", "Pr is calculated as trivalent, with its 4f electrons held in the core, so their moment and levels are left out. Its PAW file is pslibrary's, regenerated with an added f projector that was set by agreement with VASP.", "Pr's filled 4f level can really lie above the anions' bands, and narrow the gap greatly.", "The gap in r²SCAN is usually too narrow, unless a real 4f level lies inside it."], "values": {"filled_shells": {"Pr 5d": {"electrons_per_atom": 1.1, "centre_eV": -2.99, "lower_mark_eV": -5.7, "upper_mark_eV": -0.9}, "H 1s": {"electrons_per_atom": 0.8, "centre_eV": -4.22, "lower_mark_eV": -7.8, "upper_mark_eV": -0.6}, "P 3p": {"electrons_per_atom": 1.4, "centre_eV": -4.82, "lower_mark_eV": -7.0, "upper_mark_eV": -3.0}, "O 2p": {"electrons_per_atom": 5.0, "centre_eV": -2.3, "lower_mark_eV": -5.6, "upper_mark_eV": -0.5}}, "shares_within_0.3_eV_of_the_valence_band_top_percent": {"O 2p": 90, "H 1s": 5, "Pr 5d": 1, "P 3p": 1, "the rest": 3}, "shares_within_0.3_eV_of_the_conduction_band_bottom_percent": {"Pr 5d": 81, "O 2p": 6, "P 3p": 5, "H 1s": 1, "the rest": 8}, "shares_of_the_highest_filled_state_percent": {"O 2p": 95, "Pr 5d": 1, "H 1s": 1, "P 3p": 1, "the rest": 2}, "shares_of_the_lowest_empty_state_percent": {"Pr 5d": 77, "P 3p": 7, "O 2p": 5, "H 1s": 1, "the rest": 9}}, "structure": {"cell": {"a": 9.631, "b": 8.043, "c": 13.609, "beta": 113.49}, "sites": [["Pr", "4e", 0.0903, 0.2131, 0.462], ["Pr", "4e", 0.317, 0.079, 0.2676], ["H", "4e", 0.1439, 0.7453, 0.3336], ["H", "4e", 0.2788, 0.0714, 0.83], ["H", "4e", 0.3056, 0.7296, 0.5212], ["H", "4e", 0.3606, 0.0308, 0.7516], ["H", "4e", 0.4972, 0.1074, 0.0204], ["P", "4e", 0.0447, 0.6158, 0.3286], ["P", "4e", 0.2679, 0.6951, 0.1], ["P", "4e", 0.4446, 0.2488, 0.0542], ["O", "4e", 0.057, 0.1681, 0.1144], ["O", "4e", 0.061, 0.0883, 0.2897], ["O", "4e", 0.14, 0.0362, 0.8796], ["O", "4e", 0.1444, 0.564, 0.0445], ["O", "4e", 0.1925, 0.6719, 0.6434], ["O", "4e", 0.3361, 0.1894, 0.1053], ["O", "4e", 0.3451, 0.1167, 0.7974], ["O", "4e", 0.3431, 0.1556, 0.453], ["O", "4e", 0.4115, 0.6181, 0.1809], ["O", "4e", 0.4179, 0.66, 0.8707]], "relaxed_in": "r²SCAN", "starting_structure": "a calculated one from the Materials Project"}, "ground_state": {"method": "r²SCAN", "program": "our DFT code", "energy_above_hull_meV_per_atom": 29, "magnetic_order_without_4f_moments": "none"}, "run_times": {"this_property": ["Our DFT code, r²SCAN single point with density of states (80 atoms, 3×3×3 k-mesh, 210-point k-mesh for the density of states): 4.5 min on 16 vCPUs (AMD EPYC)."]}}